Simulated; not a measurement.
{"formula": "RuGe", "space_group": "P2_13", "property": "quasiparticle band gap", "method": {"name": "G₀W₀ from HSE06, without phonons or spin–orbit coupling", "program": "dft", "known_error": "In our tests on six compounds of Fe, Ni or Ru without moments, G₀W₀ from HSE06 was always wider than the measured gap, by 0.1 to 0.9 eV."}, "notes": ["The DFT code gives the quasiparticle levels, and our own scripts extrapolate them in plane waves and k-points and interpolate them onto a denser mesh of k-points.", "Coordinates of k are in the reciprocal axes of the conventional cell."], "caution": "Some of these results are doubtful; see the notes after them.", "values": {"band_gap_eV": 0.45, "gap_type": "indirect", "valence_top_at": "near k = (0.24, 0, 0)", "conduction_bottom_at": "near k = (0.34, 0.16, 0)", "least_direct_gap_eV": 0.57, "least_direct_gap_at": "near k = (0.29, 0, 0)", "numerical_error_eV": 0.08, "quasiparticle_weight_at_valence_top": 0.77, "quasiparticle_weight_at_conduction_bottom": 0.75, "gap_between_the_same_states_in_HSE06_eV": 0.62, "gap_between_the_same_states_with_bare_exchange_eV": 5.0, "band_gap_with_spin_orbit_eV": null}, "measured": ["The measured band gap is 0.15 eV, at an unstated temperature, from transport properties, taken here to be of the form with space group P2_13 (Hohl et al., Journal of Alloys and Compounds, 1998).", "A measured gap includes the effects of vibrations and of spin–orbit coupling, which usually narrow it, and an optical one is lower again by the exciton's binding. Where the gap is indirect, a value that isn't said to be direct or indirect may be the lowest direct gap.", "Measured: band gap 0.15 eV (B20 cubic, ceramic, electrical resistivity)."], "structure": {"cell": {"a": 4.854}, "sites": [["Ru", "4a", 0.3727, 0.3727, 0.3727], ["Ge", "4a", 0.6639, 0.6639, 0.6639]], "relaxed_in": "r²SCAN", "starting_structure": "a calculated one from the Materials Project"}, "ground_state": {"method": "r²SCAN", "program": "dft", "energy_above_hull_meV_per_atom": 7, "band_gap_eV": 0.18, "magnetic_order": "none"}, "notes_on_the_results": {"notes": ["At their nearest, the two edges' k-points lie 0.25 Å⁻¹ apart.", "On 128 k-points, with the screening and the empty bands cut off at 100 eV, G₀W₀'s gap is an unconverged 0.58 eV. Extrapolating the mesh, from 64 and 128 points, changes that by −0.01 eV. Extrapolating the basis, by runs with harder PAW files and cutoffs of up to 400 eV on a coarser mesh, and by a remainder that is fitted to higher cutoffs in small cells, changes it by −0.13 eV. An edge lies between the mesh's points, where the correction is interpolated. The numerical error is about ±0.08 eV, mostly from carrying the basis's effect from the coarser mesh to the edge states.", "The gap with spin–orbit coupling isn't given as a value. The coupling leaves r²SCAN with a least direct gap of 0.22 eV, too narrow to rule out an inversion of the bands. Adding its shifts all the same would leave 0.37 eV, which may be far out. If the bands are inverted, the shifts go to the wrong states, and that figure is too wide by about twice r²SCAN's inverted gap.", "The remaining notes are on the crystal's structure and ground state.", "Learned potentials relaxed some other structures of this formula and put them higher, and DFT didn't calculate them, so one may still be lower."]}, "run_times": {"this_property": ["G₀W₀@HSE06 quasiparticle energies with their ground state, 2 runs (8 atoms, 320 bands, 100 eV screening cutoff): 83 s (4 k-points) and 15 min (4×4×4 k-mesh) on 4 vCPUs (Intel Xeon).", "G₀W₀@HSE06 quasiparticle energies with their ground state, 4 runs (8 atoms): from 49 s (4 k-points, 610 bands, 165 eV screening cutoff) to 8.9 min (4 k-points, 2,137 bands, 400 eV screening cutoff) on 16 vCPUs (AMD EPYC), summing to 16 min.", "r²SCAN+SOC single point with band energies (8 atoms, 128 k-points, with a search for the band edges): 41 s on 16 vCPUs (AMD EPYC).", "r²SCAN+SOC single point with band energies (8 atoms, 128 k-points, bands at 8 k-points): 53 s on 4 vCPUs (Intel Xeon).", "r²SCAN single point with band energies, 2 runs (8 atoms): 5 s (128 k-points, bands at 8 k-points) and 11 s (250 k-points, bands at 3 k-points) on 4 vCPUs.", "Together these used 5.7 vCPU-hours."]}}